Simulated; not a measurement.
{"formula": "Ca4AsNTe", "space_group": "Cmcm", "property": "electric field gradients and quadrupole couplings", "method": {"name": "r²SCAN+rVV10", "program": "dft", "known_error": "In our tests on 74 crystals, 83 quadrupole couplings of various elements lay typically 10% from the measured ones, and within 25% four times in five, though small ones can be far off."}, "notes": ["The gradients are for atoms at rest. Vzz is the tensor's principal value of largest size. A coupling is the size of eQVzz/h, for the isotope's tabulated quadrupole moment Q (Stone, IAEA, INDC(NDS)-0833, 2021). A site's number counts its element's sites in the structure's order.", "Spin–orbit coupling is left out, which can move the gradients at and beside Te. In our tests it moved some heavy elements' by next to nothing, and Bi's in Bi₂Se₃ by over half.", "The remaining notes are on the crystal's structure and ground state.", "Without spin–orbit coupling, a narrow gap in r²SCAN+rVV10 of a compound of Sb, Te, Hg or Tl can be too wide as well as too narrow."], "structure": {"cell": {"a": 6.635, "b": 15.467, "c": 6.642}, "sites": [["Ca", "4c", 0, 0.0831, 0.25], ["Ca", "4c", 0, 0.4031, 0.25], ["Ca", "8d", 0.25, 0.25, 0], ["As", "4c", 0, 0.8872, 0.25], ["N", "4c", 0, 0.2505, 0.25], ["Te", "4c", 0, 0.6042, 0.25]], "relaxed_in": "r²SCAN+rVV10", "starting_structure": "a calculated one from the Alexandria database"}, "values": {"sites": {"Ca1": {"Vzz_1e21_V_per_m2": -4.77, "asymmetry": 0.37, "isotope": "43Ca", "quadrupole_coupling_size_MHz": 4.71, "highest_NQR_line_MHz": 0.994}, "Ca2": {"Vzz_1e21_V_per_m2": -5.36, "asymmetry": 0.36, "isotope": "43Ca", "quadrupole_coupling_size_MHz": 5.28, "highest_NQR_line_MHz": 1.12}, "Ca3": {"Vzz_1e21_V_per_m2": -10.6, "asymmetry": 0.29, "isotope": "43Ca", "quadrupole_coupling_size_MHz": 10.5, "highest_NQR_line_MHz": 2.22}, "As": {"Vzz_1e21_V_per_m2": -4.87, "asymmetry": 0.11, "Vzz_axis": "along b (towards a neighbouring Ca)", "isotope": "75As", "quadrupole_coupling_size_MHz": 36.6, "highest_NQR_line_MHz": 18.4}, "N": {"Vzz_1e21_V_per_m2": 1.84, "asymmetry": 0.09, "isotope": "14N", "quadrupole_coupling_size_MHz": 0.908, "highest_NQR_line_MHz": 0.702}, "Te": {"Vzz_1e21_V_per_m2": -6.02, "asymmetry": 0.26}}}, "ground_state": {"method": "r²SCAN+rVV10", "program": "dft", "energy_above_hull_meV_per_atom": 8, "magnetic_order": "none"}, "notes_on_the_results": {"notes": ["By Löwdin's projections, As's p orbital along the axis of Vzz holds 1.47 electrons, and the two across it 1.43 each on average. These counts move charge from anions to cations, so they compare only between sites with like neighbours, and to about 0.03 electron. In our tests an imbalance of under 0.2 electron followed the gradient poorly."]}, "run_times": {"this_property": ["r²SCAN+rVV10 single point with electric field gradients (14 atoms, 120 k-points): 23 s on 4 vCPUs (AMD EPYC).", "r²SCAN+rVV10 single point (14 atoms, 120 k-points): 37 s on 4 vCPUs (AMD EPYC).", "Together these used 4.0 vCPU-minutes."]}}